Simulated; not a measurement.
{"formula": "La2Ti2O7", "space_group": "P2_1", "property": "the band gap in LAK, TASK, mTASK or HLE17, semilocal stand-ins for a hybrid", "method": {"name": "a meta-GGA made for gaps, starting from the crystal as relaxed in r²SCAN", "program": "VASP 6.6.1", "settings": {"functional": "TASK"}, "run_in": "TASK", "in_general": "Each meta-GGA is self-consistent on the ground state's structure and magnetic order, without spin–orbit coupling. Against measured gaps, our mean signed errors for s–p semiconductors and for insulators over 4.5 eV were: TASK +0.1 and −0.5 eV, mTASK +0.4 and +0.5, LAK −0.2 and −2.4, HLE17 −0.3 and −1.7, and r²SCAN −0.6 and −2.5. All were low for oxides with empty d shells, and TASK averaged −0.7 in oxides and fluorides. VASP gives the levels, and our own scripts find the band edges. Any check in GPAW calls Libxc through a wrapper of our own for LAK and HLE17, and makes some of its PAW files afresh."}, "values": {"band_gap_in_TASK_in_eV": 3.72, "excess_of_the_least_direct_gap_over_the_band_gap_in_TASK_in_eV": 0.02}, "structure": {"cell": {"a": 7.784, "b": 5.564, "c": 13.078, "beta": 98.57}, "sites": [["La", "2a", 0.1474, 0, 0.0819], ["La", "2a", 0.2267, 0.5906, 0.4026], ["La", "2a", 0.2792, 0.0963, 0.6148], ["La", "2a", 0.3505, 0.5429, 0.8894], ["Ti", "2a", 0.0318, 0.5845, 0.6193], ["Ti", "2a", 0.0775, 0.0533, 0.8225], ["Ti", "2a", 0.4168, 0.5491, 0.1741], ["Ti", "2a", 0.4726, 0.0858, 0.379], ["O", "2a", 0.0334, 0.3308, 0.5178], ["O", "2a", 0.0297, 0.8959, 0.686], ["O", "2a", 0.0864, 0.7929, 0.9076], ["O", "2a", 0.1033, 0.3861, 0.7266], ["O", "2a", 0.1216, 0.2734, 0.9303], ["O", "2a", 0.1741, 0.6319, 0.1952], ["O", "2a", 0.2233, 0.0508, 0.3924], ["O", "2a", 0.2733, 0.6612, 0.5932], ["O", "2a", 0.3274, 0.0217, 0.8084], ["O", "2a", 0.3834, 0.2782, 0.1028], ["O", "2a", 0.4033, 0.7633, 0.0611], ["O", "2a", 0.4381, 0.4001, 0.3154], ["O", "2a", 0.476, 0.3302, 0.5197], ["O", "2a", 0.4897, 0.8919, 0.2704]], "relaxed_in": "r²SCAN", "starting_structure": "a measured one from the Crystallography Open Database"}, "notes_on_the_results": {"notes": ["Band gap in TASK, by VASP, on the structure that r²SCAN gave: 3.72 eV, indirect, from a point near k = (0, 0.18, 0) to Γ. At their nearest, the two edges' k-points lie 0.21 Å⁻¹ apart. The least direct gap is 3.74 eV, at Γ. Here k is in the reciprocal axes of the conventional cell.", "Band gap in r²SCAN itself, by our DFT code in the ground state: 3.31 eV, indirect, from a point near k = (0, 0.18, 0) to Γ."]}, "run_times": {"this_calculation": ["VASP, TASK ground state and band-edge search (44 atoms, 18 k-points): 5.0 h on 16 vCPUs (Intel Xeon)."]}}